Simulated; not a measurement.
{"film": "IrSi", "face": "IrSi(011)", "precursor": "Ir(Me-amd)(CO)2", "co_reactants": ["SiCl4", "H2"], "abbreviations": {"HMe-amd": "N,N'-dimethylacetamidine, C4H10N2", "Me-amd": "N,N'-dimethylacetamidinate, C4H9N2"}, "about": "A calculated cycle of thermal atomic layer deposition (ALD), in growth on one face of the film itself, so it says nothing of nucleation on another material. Its values are calculated, and use a measurement only where they say so. The precursor and the process may never have been tried, and volatility wasn't calculated. * marks an adsorbed species, (g) a gas and (s) a solid. Formulas show which atoms are joined, and no multiple bonds.", "caveat": "In rev-vdW-DF2's tests of this slab with Cl, CO and an adatom, a finer k-mesh than the energies' moved an energy of adsorption by up to 0.03 eV (1.6%), and more held layers by 0.07 eV (4.1%), where the percentages are of those energies' mean size.", "series": ["Thermal ALD on IrSi(011) with SiCl4 and then H2, in which the metal's precursor changes", "Thermal ALD on IrSi(011) from Ir(Me-amd)(CO)2, in which the co-reactant changes", "Thermal ALD from Ir(Me-amd)(CO)2 and SiCl4 and then H2, in which the film or its face changes"], "conditions": "Ir(Me-amd)(CO)2 at 10 Pa for 2 s, then SiCl4 at 100 Pa for 10 s, then H2 at 100 Pa for 10 s, each followed by 5 s in vacuum.", "method": {"slab": "The slab was cut from the crystal at rev-vdW-DF2's lattice (a = 5.556, b = 3.295, c = 6.265 Å), and is 7.4 Å thick, with its lowest 50% of atoms held and Si outermost. In rev-vdW-DF2 it had the lowest surface energy, by only 1 to 3%, of 38 endings of 9 low-index faces that aren't polar, each in its smallest cell, at chemical potentials midway between those of the film's equilibria with its two neighbouring solids.", "dft": "Plane-wave PAW DFT in our DFT code. Each adsorbed fragment and each step was calculated alone on a slab about 11 to 14 Å wide. Learned potentials proposed poses and paths, and rev-vdW-DF2 gave the structures and the adsorbates' harmonic vibrations. r²SCAN+rVV10, optB88-vdW and RPBE are single points on those. optB88-vdW is close kin to rev-vdW-DF2, so their agreement shows little. RPBE has no dispersion, and can leave a molecule unbound on those structures, which acts as a false barrier to its landing, so its kinetics means little for bulky precursors.", "network": "The steps were listed by rule: the loss of each ligand, the scissions of small fragments, chosen transfers of H and of ligands, and the ways to volatile products. A step outside that list may be faster. A metal complex or silane that any of our cycles doses is taken only in the pose in which it lands, even where a step makes it on the face. Some have a form that is lower by 0.2 to about 2 eV, so such a step can be far too slow. A larger ligand breaks down only by the one or two routes that a rough search with the learned potential PET-MAD found easiest, and takes H in one order. That choice matters: for one Ru precursor, adding other cycles' carbon fragments cut the growth 7 to 600 times, and the precursor's own deposition thousands of times.", "rates": "Harmonic transition-state theory, on the adsorbates' own modes less a saddle's lowest, with those under 50 cm⁻¹ raised to that, and ideal gases with their full entropy. There's no tunnelling, and equivalent paths count once. Diffusion and a molecule's landing in its adsorbed state are assumed to have no barrier. An atom joins or leaves a solid, with no barrier, as a bare adatom. On a flat face a lone one usually lies well above the solid, so the last ligand may leave more easily at a real step or island. A metal atom can also do so with one of the face's O, as at a kink, and in a further run with one halogen. Either can give etching, which may or may not be real. Where DFT's layers of a compound film's own elements, or of Al or Zn, gather into islands, atoms also pass straight between those and the solids, which can speed etching as well as growth, though a step's values are a lone adatom's. Other atoms first have to leave theirs.", "simulation": "Our own mean-field rate equations, with 15 sites a nm² and nothing fitted to measurements, ran from the clean face for up to 100 cycles. Residues can go on building up for thousands, so even a growth that isn't marked as still changing may later fall, or stop. By-products never return, one with a metal, Si or B but no C or H leaves no faster than its vapour pressure in that functional allows (where it isn't also a reactant, and the calculated solids and 100 Pa of O2 can make it up; RPBE's is often many powers of ten above the others', and can give false etching), and the face keeps its structure. In a cycle, residues stay on top and block the face, and a solid that their chemical potentials favour is only noted. The precursor was also run by itself, on the steps that all its cycles on this face share, and once more with its metal's carbides, nitrides, oxides and phosphides free to grow and one atomic layer of the film within reach. Any carbon of its own can also become graphite, with no barrier, in a third such run, and in no other. In those three its own O, and its N except on a nitride, are crowded as its other fragments are. No other solid has a surface of its own, so the model can miss the growth of an oxide that ends a real window. The cycles ended sooner only where they repeated exactly, or were very slow to integrate. Any others are marked as still changing if their deposit varied by over 5% plus 0.005 atoms a nm² in the last 30, unless they swing. A swing's mean can depend on the time steps. The metal and each calculated compound of the film's two elements can grow, with no barrier to nucleation or to mixing, though a bare metal atom reaches a compound only through its pure solid, and one atomic layer of the earlier film can react in each cycle, or in the whole of a reactant's run by itself. Many windows rest on that depth. Si or B that nothing takes up stays adsorbed, so its dose limits itself by assumption. Bare foreign adatoms that are under 1e-20 a site name no solid, unless the face also holds islands of them, or bare carbon chains. A gas whose solids weren't calculated is assumed to have another halide's vapour pressure: IrCl3 takes IrI3's. In rev-vdW-DF2 at 300 °C, 37 pairs of one metal's like chlorides, bromides and iodides, of which at least one was under 100 Pa, differed by a mean 0.8 powers of ten (6% of the free energy of vaporisation), and Mo's and Rh's fluorides by up to 4.", "crowding": "A fragment's binding weakens as in DFT's layers of it, or of one with the same two or more atoms other than H, and steeply beyond the densest, which a small cell can make too sharp for a large ligand. Any other, and NH3, is raised by the layer's spreading pressure times its van der Waals footprint, and if it's volatile by at most its binding. Any attraction in DFT's layers is left out, unless single atoms gather into islands. A gas with a calculated vapour pressure counts as volatile above 1e-4 Pa, a sharp switch that can itself start or stop the growth. Only this cycle's own layers lend their curves, so another cycle on this face may crowd the same fragment differently. A molecule that may lie on top of the layer takes almost no room, so one that evaporates slowly can pile up past a layer. A metal complex's saddle is raised as its reactants are, and any other by the mean of its two sides. There are no hydrogen bonds between unlike species, so NH3 and H2O are hindered too much. In 5678 of our rev-vdW-DF2 calculations of a fragment or a saddle in a layer of another, made after this rule was chosen, the mean rise was 0.52 eV, and 0.80 eV by this rule, whose mean error was 0.50 eV (77% of the rises' mean size). 40% of those layers were of O, CO, Cl or F, and 75% on pure metals. A full layer can jam, since a step's products need their whole size in it, which can give a false lack of growth. Growth can be very sensitive to those sizes: making one residue 7% smaller cut one cycle's a hundredfold, and giving fragments that differ only in H their own sizes, in place of one, moved some onsets by over 200 K, in several functionals alike. The model also assumes that H crowds only H, that bare metal atoms crowd only each other, that a co-reactant's own O, N, halogen, Si, B, Al or Zn species crowd only each other (but for O beside a halide or oxide precursor), and that all the rest crowd each other. In DFT's layers those groups do crowd each other. The assumption stands in for a real layer's defects and for reactions on top of it, so the groups' amounts can add up to more than a real face holds. One further run has a single group. Where a layer was calculated in two cells, and its lone fragment binds more strongly in the wider one than in the narrower, that gain is left out, as is any smaller repulsion."}, "checks_against_measurements": ["This model missed our pass mark against published processes (70% of each outcome right, and temperatures within 50 K, better than guessing their median and 75% in order). So did an earlier version, whose cases guided its changes. It ran at its own doses, on flat faces, and is fitted to no case, but wasn't built blind to any. Growth counted, self-limited or not, at any temperature that the paper tried, unless one foreign solid stayed favoured. The figures are rev-vdW-DF2's. Its new cases are too few for a pass. Of 6 processes that grew the metal, it grew it in 3, but all of those are just old cases with one more dose. In 6 that grew an oxide or a nitride, it grew no metal, but nothing else either. For 7 precursors, its temperatures of decomposition were a mean 219 K from the published ones (42% of the absolute temperature; +162 K with its sign), or 120 K (23%; +40 K) if their carbon can become graphite, against 85 K for guessing their median. Many of the published ones are only upper bounds, and one is disputed. On the old cases, which are no test of the changes, it grew the metal in 19 of the 24 that did (RPBE in 4, and rev-vdW-DF2 in 2 if every adsorbate crowds every other), and wrongly in 3 of the 11 that didn't. It was off by 78 K (16%; +58 K) in 18 lowest reported temperatures of growth, against 47 K for guessing, and by 267 K (50%; +255 K) in 8 of decomposition, or 126 K (24%; +37 K) with graphite, against 86 K. Temperatures outside 50 to 650 °C count as those ends, and without graphite 9 of the 15 precursors didn't decompose below 650 °C. Most of the processes that grew the metal burn the ligands of Ru, Rh or Ir, and none confirms the model's growth from a chloride, or of a silicide or an aluminide.", "Against the tabulated enthalpies of 26 whole reactions of 12 precursors (halides, carbonyls and RuO₄), for each molecule of precursor, the mean absolute error was 1.57 eV (47% of the mean size) in rev-vdW-DF2, 1.59 (47%) in r²SCAN+rVV10, 1.94 (57%) in optB88-vdW and 1.76 (52%) in RPBE. Every one was too far uphill in every method, so the methods' spread doesn't show this error. VASP repeated three of them in all but RPBE, and was a further 0.05 to 0.36 eV uphill (2% to 13% of the error). In rev-vdW-DF2, 93 differences between them of over 0.3 eV (5.1 on average) were 15% off, and 95% had the right sign. So rev-vdW-DF2 missed our pass mark (0.5 eV and 15%). For 3 that burn two precursors' ligands, the mean absolute error was 5.53 eV (8.9% of the mean size) in rev-vdW-DF2, 4.46 (7.1%) in r²SCAN+rVV10, 5.67 (9.1%) in optB88-vdW and 4.88 (7.8%) in RPBE. So rev-vdW-DF2 missed our pass mark (the same).", "Against 15 barriers of small molecules on Ru, Rh, Ir and NiAl, derived from measurements (three are those of functionals that match molecular beams, one of them RPBE), the mean absolute error was 0.41 eV (46% of the mean size) in rev-vdW-DF2, 0.50 (55%) in r²SCAN+rVV10, 0.35 (39%) in optB88-vdW and 0.16 (18%) in RPBE. On average rev-vdW-DF2 put the 7 from the gas 0.56 eV (77%) too low, the 5 splittings on the surface 0.29 eV (31%) too low and the 3 recombinations 0.28 eV (22%) too high. In rev-vdW-DF2, 29 differences between them of over 0.2 eV (0.87 on average) were 58% off, and 86% had the right sign. So rev-vdW-DF2 missed our pass mark (0.2 eV and 25%, with differences under 50% off and 85% right in sign). RPBE met it. Trends between faces are barely tested. No measured case had a halogen, a precursor or a large ligand, or was on Mo or a silicide.", "Against 9 binding energies of H, O and small molecules on Ru, Rh and Ir, derived from measurements, the mean absolute error was 0.33 eV (29% of the mean size) in rev-vdW-DF2, 0.49 (43%) in r²SCAN+rVV10, 0.33 (29%) in optB88-vdW and 0.29 (25%) in RPBE. In rev-vdW-DF2, all of them were too strong. RPBE's error is mostly that of NH₃ and two alkanes, which it binds too weakly or not at all. In rev-vdW-DF2, 7 differences between them of over 0.2 eV (0.61 on average) were 25% off, and 100% had the right sign. So rev-vdW-DF2 missed our pass mark (0.2 eV and 25%, with differences under 50% off and 85% right in sign). Trends between faces are barely tested. No measured case had a halogen, a precursor or a large ligand, or was on Mo or a compound."], "this_network": {"fragments": 95, "steps": {"with a saddle": 142, "with no saddle on their lowest proposed path": 8, "with an estimated top": 4, "dropped, since a fragment of theirs falls apart by itself": 1}, "layers": 23}, "how_steps_are_given": "Each functional's list is the reaction energy and the barrier (electronic, in eV), and log10 of the rate constant per second at 200, 300 and 400 °C. All are for the bare face, and count from reactants that lie apart, so crowding changes them. A rate is the constant times each reactant's coverage, and a landing's is for one site at its dose's pressure. The bonds and the prefactor are rev-vdW-DF2's, and the prefactor goes with the electronic barrier at 300 °C. The lists of fastest steps rank only scissions, chosen transfers and desorption, and not additions or most other reverse steps, which may be faster.", "cycle": {"simulation": "rev-vdW-DF2's at 200 °C", "outcome": "unlimited growth, off the film's composition, with solid C favoured", "its last cycle's balance for each Ir atom, to two figures, without traces but with side reactions, which an endless supply of gas can make huge": "Ir(Me-amd)(CO)2(g) → 0.03 Ir3Si(s) + 0.91 Ir(s) + 0.066 HMe-amd(g) + 0.56 CH3CHNCH3(g) + 0.075 CH3NCCH2(g) + 0.29 CH2CNH(g) + 0.045 CH3NH2(g) + 0.11 CH2NH(g) + 0.77 HCN(g) + 2 CO(g) + 0.34 H2(g) + 0.13 CH3(g) + 0.11 CH4(g) + 0.13 HCl(g)", "route": "One closed route along that cycle's net flows, for one unit of Ir. Others run beside it, so its net reaction needn't be the balance. On balance this route takes up no SiCl4 and H2.", "net": {"reaction": "Ir(Me-amd)(CO)2(g) → Ir(s) + CH3CHNCH3(g) + HCN(g) + 2 CO(g) + 1/2 H2(g)", "electronic energy, and free energy at 200, 300 and 400 °C with each gas at 1 bar, in eV": {"rev-vdW-DF2": [3.08, 0.36, -0.13, -0.62], "r²SCAN+rVV10": [3.29, 0.57, 0.08, -0.41], "optB88-vdW": [3.03, 0.31, -0.18, -0.67], "RPBE": [2.75, 0.03, -0.46, -0.95]}, "agreement": "The functionals disagree on the sign at 300 °C, where they differ by up to 0.54 eV, or 254% of its mean size.", "by_other_methods": {"about": "Enthalpy at 298 K, partly from measurement. The gases and the solid's free atoms are in each method, in Gaussians, with rev-vdW-DF2's vibrations. The atoms condense by their elements' measured enthalpies of sublimation (CRC Handbook, 2000), and a compound forms from its elements in rev-vdW-DF2. It has no spin–orbit coupling, whose lowering of a heavy atom would put deposition further downhill. No rate or simulation uses it. Against the tabulated enthalpies of 12 reductions of gaseous halides and oxides by H₂, the mean absolute error was 0.46 eV (20% of the mean size) in ωB97M-V, 0.55 (23%) in ωB97M(2) and 0.35 (15%) in CCSD(T). So ωB97M-V missed our pass mark (0.5 eV and 15%). On the 26 reactions by which the slabs' methods were checked, the mean absolute error was 0.72 eV (21% of the mean size) in ωB97M-V, 0.85 (25%) in ωB97M(2) and 0.32 (9.4%) in CCSD(T). On the 3 that burn ligands, the mean absolute error was 1.68 eV (2.7% of the mean size) in ωB97M-V, 1.68 (2.7%) in ωB97M(2) and 0.32 (2.1%) in CCSD(T) (on the 1 that gave a value). No scored case had Rh or Ir.", "enthalpy_at_25_°C_eV": {"CCSD(T)": 2.18, "ωB97M-V": 1.97, "ωB97M(2)": 2.7}}}, "doses": [{"dose": "Ir(Me-amd)(CO)2", "sum": "Ir(Me-amd)(CO)2(g) → Ir(s) + CH3CHNCH3(g) + HCN(g) + 2 CO(g) + 1/2 H2(g)", "steps": [{"step": "Ir(Me-amd)(CO)2(g) → Ir(Me-amd)(CO)2*", "rev-vdW-DF2": [-3.57, 0.0, 3.6, 3.6, 3.6], "r²SCAN+rVV10": [-4.15, 0.0, 3.6, 3.6, 3.6], "optB88-vdW": [-3.42, 0.0, 3.6, 3.6, 3.6], "RPBE": [-1.42, 0.0, 3.6, 3.6, 3.6]}, {"step": "Ir(Me-amd)(CO)2* → Ir(CO)2* + Me-amd*", "rev-vdW-DF2": [-0.89, 0.22, 10.3, 10.7, 11.0], "r²SCAN+rVV10": [-0.98, 0.24, 10.0, 10.5, 10.8], "optB88-vdW": [-0.94, 0.22, 10.3, 10.7, 11.0], "RPBE": [-1.31, 0.25, 10.0, 10.5, 10.8], "bonds_at_the_saddle": "Ir–N 2.69 Å", "log10_prefactor": 12.6}, {"step": "Ir(CO)2* → Ir(CO)* + CO*", "rev-vdW-DF2": [0.51, 1.22, -0.7, 1.5, 3.1], "r²SCAN+rVV10": [0.63, 1.43, -2.9, -0.3, 1.6], "optB88-vdW": [0.49, 1.14, 0.1, 2.2, 3.7], "RPBE": [0.55, 1.2, -0.5, 1.7, 3.2], "bonds_at_the_saddle": "Ir–C 3.02 Å", "log10_prefactor": 12.3}, {"step": "Ir(CO)* + Me-amd* → Ir(Me-amd)(CO)*", "rev-vdW-DF2": [0.07, 0.61, 6.1, 7.2, 8.0], "r²SCAN+rVV10": [0.09, 0.71, 5.0, 6.3, 7.2], "optB88-vdW": [0.09, 0.57, 6.5, 7.6, 8.3], "RPBE": [0.3, 0.94, 2.5, 4.3, 5.5], "bonds_at_the_saddle": "Ir–N 3.03 Å", "log10_prefactor": 12.5}, {"step": "Ir(Me-amd)(CO)* → Ir(Me-amd)* + CO*", "rev-vdW-DF2": [0.57, 1.25, -0.4, 1.9, 3.5], "r²SCAN+rVV10": [0.63, 1.47, -2.7, 0.0, 1.9], "optB88-vdW": [0.58, 1.2, 0.1, 2.4, 3.9], "RPBE": [0.6, 1.25, -0.4, 2.0, 3.6], "bonds_at_the_saddle": "Ir–C 2.56 Å", "log10_prefactor": 12.9}, {"step": "Ir(Me-amd)* → Ir* + Me-amd*", "rev-vdW-DF2": [0.34, 0.87, 3.3, 4.9, 6.1], "r²SCAN+rVV10": [0.4, 1.0, 1.9, 3.8, 5.1], "optB88-vdW": [0.27, 0.82, 3.9, 5.4, 6.4], "RPBE": [0.21, 0.98, 2.2, 4.0, 5.3], "bonds_at_the_saddle": "Ir–N 3.33 Å", "log10_prefactor": 12.6}, {"step": "Me-amd* → CH3CNCH3* + CH3N*", "rev-vdW-DF2": [0.52, 0.92, 3.7, 5.3, 6.4], "r²SCAN+rVV10": [0.46, 0.8, 5.0, 6.4, 7.3], "optB88-vdW": [0.63, 1.08, 2.0, 3.9, 5.2], "RPBE": [0.88, 1.33, -0.7, 1.6, 3.3], "bonds_at_the_saddle": "C–N 2.01 Å", "log10_prefactor": 13.4}, {"step": "CH3N* → CH2N* + H*", "rev-vdW-DF2": [-0.02, 0.45, 9.3, 9.9, 10.3], "r²SCAN+rVV10": [-0.12, 0.34, 10.5, 10.9, 11.1], "optB88-vdW": [-0.07, 0.52, 8.5, 9.2, 9.7], "RPBE": [-0.29, 0.4, 9.8, 10.3, 10.7], "bonds_at_the_saddle": "C–H 1.55 Å", "log10_prefactor": 13.8}, {"step": "CO* → CO(g)", "times": "2", "rev-vdW-DF2": [1.51, 1.51, 0.9, 3.5, 5.4], "r²SCAN+rVV10": [1.62, 1.62, -0.3, 2.5, 4.5], "optB88-vdW": [1.44, 1.44, 1.6, 4.1, 5.9], "RPBE": [1.07, 1.07, 5.5, 7.3, 8.6], "log10_prefactor": 16.8}, {"step": "Ir* → Ir(s)", "reaction_energy_eV": {"rev-vdW-DF2": -1.2, "r²SCAN+rVV10": -1.33, "optB88-vdW": -1.1, "RPBE": -1.08}}, {"step": "CH3CNCH3* + H* → CH3CHNCH3*", "rev-vdW-DF2": [0.36, 0.73, 5.0, 6.3, 7.2], "r²SCAN+rVV10": [0.53, 0.91, 3.1, 4.7, 5.9], "optB88-vdW": [0.25, 0.69, 5.4, 6.6, 7.5], "RPBE": [0.25, 0.78, 4.5, 5.9, 6.8], "bonds_at_the_saddle": "C–H 1.53 Å", "log10_prefactor": 12.7}, {"step": "CH3CHNCH3* → CH3CHNCH3(g)", "rev-vdW-DF2": [1.69, 1.69, 0.1, 3.0, 5.1], "r²SCAN+rVV10": [1.97, 1.97, -2.8, 0.6, 3.0], "optB88-vdW": [1.7, 1.7, 0.1, 3.0, 5.1], "RPBE": [0.72, 0.72, 10.5, 11.6, 12.4], "log10_prefactor": 17.9}, {"step": "CH2N* + H* → CH2NH*", "rev-vdW-DF2": [-0.45, 0.61, 6.1, 7.2, 8.0], "r²SCAN+rVV10": [-0.43, 0.71, 5.1, 6.3, 7.2], "optB88-vdW": [-0.42, 0.66, 5.6, 6.7, 7.6], "RPBE": [-0.27, 0.67, 5.5, 6.7, 7.5], "bonds_at_the_saddle": "N–H 1.39 Å", "log10_prefactor": 12.5}, {"step": "CH2NH* → CHNH* + H*", "rev-vdW-DF2": [-0.22, 0.42, 10.2, 10.7, 11.1], "r²SCAN+rVV10": [-0.35, 0.43, 10.0, 10.6, 11.0], "optB88-vdW": [-0.12, 0.48, 9.5, 10.2, 10.6], "RPBE": [-0.18, 0.46, 9.7, 10.3, 10.8], "bonds_at_the_saddle": "C–H 1.58 Å", "log10_prefactor": 14.4}, {"step": "CHNH* → CNH* + H*", "rev-vdW-DF2": [0.43, 1.17, 2.1, 4.1, 5.5], "r²SCAN+rVV10": [0.46, 1.29, 0.8, 3.0, 4.5], "optB88-vdW": [0.48, 1.21, 1.6, 3.7, 5.1], "RPBE": [0.48, 1.2, 1.8, 3.8, 5.2], "bonds_at_the_saddle": "C–H 1.56 Å", "log10_prefactor": 14.3}, {"step": "CNH* → CN* + H*", "rev-vdW-DF2": [0.36, 1.25, 1.7, 3.7, 5.1], "r²SCAN+rVV10": [0.25, 1.31, 1.1, 3.2, 4.7], "optB88-vdW": [0.34, 1.33, 0.8, 3.0, 4.5], "RPBE": [0.36, 1.33, 0.9, 3.0, 4.6], "bonds_at_the_saddle": "N–H 1.40 Å", "log10_prefactor": 14.7}, {"step": "CN* + H* → HCN*", "rev-vdW-DF2": [-0.09, 0.96, 3.3, 4.9, 6.1], "r²SCAN+rVV10": [-0.12, 1.0, 2.8, 4.6, 5.8], "optB88-vdW": [-0.04, 1.01, 2.7, 4.4, 5.7], "RPBE": [-0.1, 0.97, 3.2, 4.8, 6.0], "bonds_at_the_saddle": "C–H 1.46 Å", "log10_prefactor": 13.3}, {"step": "HCN* → HCN(g)", "rev-vdW-DF2": [1.29, 1.29, 3.8, 6.1, 7.7], "r²SCAN+rVV10": [1.57, 1.57, 0.9, 3.7, 5.6], "optB88-vdW": [1.15, 1.15, 5.3, 7.3, 8.7], "RPBE": [0.68, 0.68, 10.4, 11.5, 12.3], "log10_prefactor": 17.5}, {"step": "2 H* → H2*", "times": "1/2", "rev-vdW-DF2": [0.66, 1.09, 2.3, 4.3, 5.7], "r²SCAN+rVV10": [0.99, 1.39, -0.9, 1.6, 3.5], "optB88-vdW": [0.51, 0.93, 3.9, 5.7, 6.9], "RPBE": [0.48, 1.01, 3.1, 5.0, 6.3], "bonds_at_the_saddle": "H–H 0.79 Å", "log10_prefactor": 13.9}, {"step": "H2* → H2(g)", "times": "1/2", "rev-vdW-DF2": [0.06, 0.06, 11.8, 11.7, 11.6], "r²SCAN+rVV10": [0.07, 0.07, 11.6, 11.6, 11.5], "optB88-vdW": [0.07, 0.07, 11.7, 11.6, 11.6], "RPBE": [-0.02, 0.0, 12.6, 12.4, 12.2], "log10_prefactor": 12.2}]}]}, "competing_reactions": {"fastest_steps_of_each_reactant_and_ligand": {"Ir(Me-amd)(CO)2*": [{"step": "Ir(Me-amd)(CO)2* → Ir(CO)2* + Me-amd*", "values": "as above"}, {"step": "Ir(Me-amd)(CO)2* + H* → Ir(CO)2* + HMe-amd*", "rev-vdW-DF2": [-0.64, 0.48, 8.0, 8.8, 9.4], "r²SCAN+rVV10": [-0.57, 0.54, 7.4, 8.3, 9.0], "optB88-vdW": [-0.73, 0.5, 7.8, 8.6, 9.2], "RPBE": [-1.16, 0.43, 8.6, 9.3, 9.8], "bonds_at_the_saddle": "Ir–N 2.31 Å, N–H 1.43 Å", "log10_prefactor": 13.1}, {"step": "Ir(Me-amd)(CO)2* → Ir(Me-amd)(CO)* + CO*", "rev-vdW-DF2": [-0.31, 0.63, 6.8, 8.0, 8.8], "r²SCAN+rVV10": [-0.26, 0.79, 5.1, 6.6, 7.7], "optB88-vdW": [-0.36, 0.53, 7.9, 8.9, 9.6], "RPBE": [-0.46, 0.47, 8.5, 9.4, 10.1], "bonds_at_the_saddle": "Ir–C 2.49 Å", "log10_prefactor": 13.6}, {"step": "Ir(Me-amd)(CO)2* → Ir(Me-amd)(CO)2(g)", "rev-vdW-DF2": [3.57, 3.57, -16.1, -9.6, -5.1], "r²SCAN+rVV10": [4.15, 4.15, -22.3, -14.7, -9.5], "optB88-vdW": [3.42, 3.42, -14.6, -8.3, -4.0], "RPBE": [1.42, 1.42, 6.7, 9.2, 11.0], "log10_prefactor": 21.7}], "SiCl4*": [{"step": "SiCl4* → SiCl4(g)", "rev-vdW-DF2": [0.44, 0.44, 11.6, 12.3, 12.7], "r²SCAN+rVV10": [0.52, 0.52, 10.7, 11.5, 12.0], "optB88-vdW": [0.55, 0.55, 10.5, 11.3, 11.8], "RPBE": [-0.28, 0.0, 13.0, 13.1, 13.1], "log10_prefactor": 16.1}, {"step": "SiCl4* → SiCl3* + Cl*", "rev-vdW-DF2": [-1.71, 0.79, 4.2, 5.7, 6.7], "r²SCAN+rVV10": [-1.91, 0.81, 3.9, 5.4, 6.5], "optB88-vdW": [-1.57, 0.88, 3.2, 4.8, 6.0], "RPBE": [-1.31, 1.1, 0.8, 2.9, 4.3], "bonds_at_the_saddle": "Si–Cl 2.16 Å", "log10_prefactor": 12.6}], "H2*": [{"step": "H2* → H2(g)", "values": "as above"}, {"step": "H2* → 2 H*", "rev-vdW-DF2": [-0.66, 0.42, 6.4, 7.2, 7.7], "r²SCAN+rVV10": [-0.99, 0.4, 6.6, 7.3, 7.8], "optB88-vdW": [-0.51, 0.43, 6.4, 7.1, 7.7], "RPBE": [-0.48, 0.53, 5.3, 6.2, 6.9], "bonds_at_the_saddle": "H–H 0.79 Å", "log10_prefactor": 10.9}], "Me-amd*": [{"step": "Me-amd* → CH3CNCH3* + CH3N*", "values": "as above"}, {"step": "Me-amd* → CH3NC(CH2)NCH3* + H*", "rev-vdW-DF2": [0.65, 1.2, 1.8, 3.7, 5.1], "r²SCAN+rVV10": [0.52, 1.26, 1.2, 3.2, 4.6], "optB88-vdW": [0.77, 1.25, 1.3, 3.3, 4.7], "RPBE": [1.13, 1.56, -2.0, 0.6, 2.4], "bonds_at_the_saddle": "C–H 1.48 Å", "log10_prefactor": 14.3}], "CO*": [{"step": "CO* → CO(g)", "values": "as above"}, {"step": "CO* → C* + O*", "rev-vdW-DF2": [1.82, 2.46, -13.0, -8.5, -5.4], "r²SCAN+rVV10": [1.65, 2.65, -15.1, -10.2, -6.8], "optB88-vdW": [1.86, 2.35, -11.9, -7.6, -4.6], "RPBE": [1.94, 2.48, -13.2, -8.7, -5.5], "bonds_at_the_saddle": "C–O 2.24 Å", "log10_prefactor": 13.1}]}, "the_precursor_alone": {"about": "One dose and purge of the precursor on the clean face at 400 °C, in rev-vdW-DF2's simulation.", "gases_given_off_less_taken_up_per_nm2": {"CO(g)": 6400, "Ir(Me-amd)(CO)2(g)": -3200, "CH2NH(g)": 2600, "CH3NCCH2(g)": 1800, "CH3CHNCH3(g)": 1100, "H2(g)": 540, "HCN(g)": 320}, "left_on_each_nm2": {}, "one_of_its_routes": "Ir(Me-amd)(CO)2(g) → Ir(s) + 1/2 CH3CHNCH3(g) + 1/2 CH3NCCH2(g) + CH2NH(g) + 2 CO(g)", "steps": [{"step": "Ir(Me-amd)(CO)2(g) → Ir(Me-amd)(CO)2*", "values": "as above"}, {"step": "Ir(Me-amd)(CO)2* → Ir(CO)2* + Me-amd*", "values": "as above"}, {"step": "Ir(CO)2* → Ir(CO)* + CO*", "values": "as above"}, {"step": "Ir(CO)* + Me-amd* → Ir(Me-amd)(CO)*", "values": "as above"}, {"step": "Ir(Me-amd)(CO)* → Ir(Me-amd)* + CO*", "values": "as above"}, {"step": "Ir(Me-amd)* → Ir* + Me-amd*", "values": "as above"}, {"step": "Me-amd* → CH3CNCH3* + CH3N*", "values": "as above"}, {"step": "CH3CNCH3* → CH3NCCH2* + H*", "times": "1/2", "rev-vdW-DF2": [0.34, 1.14, 1.9, 3.7, 5.0], "r²SCAN+rVV10": [0.14, 1.1, 2.3, 4.1, 5.3], "optB88-vdW": [0.49, 1.28, 0.4, 2.5, 4.0], "RPBE": [0.45, 1.34, -0.3, 1.9, 3.5], "bonds_at_the_saddle": "C–H 1.71 Å", "log10_prefactor": 13.7}, {"step": "CH3NCCH2* → CH3NCCH2(g)", "times": "1/2", "rev-vdW-DF2": [2.64, 2.64, -8.2, -3.5, -0.2], "r²SCAN+rVV10": [3.08, 3.08, -12.9, -7.3, -3.5], "optB88-vdW": [2.5, 2.5, -6.6, -2.2, 0.9], "RPBE": [1.62, 1.62, 2.7, 5.5, 7.5], "log10_prefactor": 19.8}, {"step": "CH3N* → CH2N* + H*", "values": "as above"}, {"step": "CH3CNCH3* + H* → CH3CHNCH3*", "times": "1/2", "values": "as above"}, {"step": "CH3CHNCH3* → CH3CHNCH3(g)", "times": "1/2", "values": "as above"}, {"step": "CH2N* + H* → CH2NH*", "values": "as above"}, {"step": "CH2NH* → CH2NH(g)", "rev-vdW-DF2": [1.7, 1.7, 0.9, 3.8, 5.9], "r²SCAN+rVV10": [1.98, 1.98, -2.1, 1.4, 3.8], "optB88-vdW": [1.63, 1.63, 1.6, 4.4, 6.4], "RPBE": [0.96, 0.96, 8.7, 10.3, 11.4], "log10_prefactor": 18.8}, {"step": "CO* → CO(g)", "times": "2", "values": "as above"}, {"step": "Ir* → Ir(s)", "values": "as above"}]}, "by_thermodynamics": {"about": "Each reactant's most favourable overall reaction by itself or with the film, whatever its rate, among the calculated solids and this network's gases, by rev-vdW-DF2's free energy at 300 °C.", "Ir(Me-amd)(CO)2": {"reaction": "17/4 IrSi(s) + Ir(Me-amd)(CO)2(g) → 7/4 Ir3Si(s) + 1/2 Si3N4(s) + SiO2(s) + 15/4 C(s) + 9/4 CH4(g)", "electronic energy, and free energy at 200, 300 and 400 °C with each gas at 1 bar, in eV": {"rev-vdW-DF2": [-8.65, -8.55, -8.51, -8.45], "r²SCAN+rVV10": [-9.5, -9.4, -9.36, -9.3], "optB88-vdW": [-9.03, -8.93, -8.88, -8.83], "RPBE": [-6.35, -6.26, -6.21, -6.15]}, "agreement": "The functionals agree on the sign at 300 °C, where they differ by up to 3.15 eV, or 38% of its mean size."}, "SiCl4": "none", "H2": "none"}, "decomposition_in_the_gas": {"method": "Single points in Gaussian bases in our DFT code, on PBE0-D3(BJ) structures, for the single steps that a search with the learned potential OrbMol-v2 found likeliest. Saddles have transition-state theory's rates, and bonds that break without one a ceiling, from rejoining at every collision. The rates are for 10 Pa of the vapour in 100 Pa of N2, and are forward ones alone, so less is lost where the products rejoin. Surfaces, chains and routes of several steps aren't counted, and can be far faster. Against 5 measured rates of silanes' and aluminium alkyls' eliminations at high pressure, the rates were off by a mean factor of 18.1 in ωB97M-V, 19.8 in PBE0-D3(BJ) and 86.0 in r²SCAN-D4. As free-energy barriers, in ωB97M-V, 8 differences between them of over 0.2 eV (0.68 on average) were 29% off, and 100% had the right sign. So ωB97M-V missed our pass mark (tenfold, with differences under 50% off and 85% right in sign). No transition metal's rate was checked, nor the slowing at low pressure. These rates aren't in the simulation.", "Ir(Me-amd)(CO)2": {"fastest_at_400_°C": "Ir(Me-amd)(CO)2 → Ir(Me-amd)(CO) + CO", "log10 of a ceiling on the calculated channels' forward rate per second at 200, 300 and 400 °C": {"ωB97M-V": [-10.6, -5.5, -1.9], "PBE0-D3(BJ)": [-13.8, -8.2, -4.2], "r²SCAN-D4": [-14.9, -9.1, -5.0], "ωB97M(2)": [-12.5, -7.1, -3.3], "CCSD(T)": [-11.4, -6.2, -2.5]}}, "SiCl4": {"fastest_at_400_°C": "SiCl4 → SiCl3 + Cl", "log10 of a ceiling on the calculated channels' forward rate per second at 200, 300 and 400 °C": {"ωB97M-V": [-33.7, -25.2, -19.3], "PBE0-D3(BJ)": [-31.8, -23.6, -18.0], "r²SCAN-D4": [-31.6, -23.5, -17.9], "ωB97M(2)": [-33.3, -24.9, -19.1], "CCSD(T)": [-32.7, -24.4, -18.6]}}, "H2": {"fastest_at_400_°C": "H2 → 2 H", "log10 of a ceiling on the calculated channels' forward rate per second at 200, 300 and 400 °C": {"ωB97M-V": [-39.8, -31.6, -25.8], "PBE0-D3(BJ)": [-38.0, -30.1, -24.5], "r²SCAN-D4": [-39.4, -31.3, -25.6], "ωB97M(2)": [-39.8, -31.6, -25.8], "CCSD(T)": [-40.2, -31.9, -26.1]}}}}, "simulated_growth": {"about": "Simulated every 25 °C. Growth is the metal's atoms a nm² in the last cycle, and counts from 0.15. It's unlimited, as in chemical vapour deposition, if it's over 30 or if a dose of the precursor by itself still deposits over a quarter as much after 200 to 1,900 s of it, on the shared steps, which lack any traps or routes that this cycle's add. That deposit may then still be changing, by tenfold or more. What one reactant deposits otherwise is named at about that share, and etching is a net loss of the metal. Such rates assume an endless supply of gas. Self-limited growth needn't be saturated, since the cycle may clear the residues that stop a reactant by itself. A window is where growth is self-limited, the metal's share of the deposit is within 9 at.% of the film's, the precursor doesn't go on depositing with its residues, and no foreign solid is named. One is named only if it's favoured at the end of every dose (in unlimited growth, of the precursor's), among the elements and the incomplete set of compounds, nearly all binary, that were calculated. The face also has to hold over one atom a nm² of each of its foreign elements, even if only in whole ligands, so a solid may be favoured within a window too. Of several, the one that gains most for each of its atoms is named, though another may be more stable. Wherever growth passed those tests as self-limited, up to five cycles were also run with the precursor's dose 100 times as long, and likewise with that of any co-reactant with Al or Zn. The precursor's part of a deposit is its metal, and that co-reactant's is all the rest. Unless that part was then under 4.5 atoms a nm², or under 7.5 times the usual growth, whole runs followed with the dose 10 and 100 times as long, and one that swings gives its mean. A rise from one length to the next is steep if each usual dose's length adds over 0.15 atoms a nm², and over a quarter of the usual growth. Growth doesn't count as self-limited where that part passes 45 atoms a nm² (80 for the precursor on a metal, with a co-reactant of Si or B, or with one of Al or Zn where the precursor alone deposits under 0.15) with or after a steep rise, even if it then levels off. Where the hundredfold dose gave under 45, but over 13.5 and over 22.5 times the usual growth, a dose 1,000 times as long was run too, which counts only if its own rise is steep. All those runs start from the clean face, which a longer dose can poison sooner, so a rise can be missed. The amounts are given up to 400 °C, and not for the further runs. All four functionals put every checked deposition from a halide, a carbonyl or RuO4 too far uphill, by about half of its enthalpy's mean size, so a lack of growth, or etching, may be false even where they agree.", "doubt": "Any metal from the precursor by itself grows at this compound face's rates, though it would soon cover the face, so such growth may be false. As the precursor lands, a ligand already lets go of much of its hold on the metal, so its binding includes that, and its first barriers aren't those of the whole molecule. Whether a search finds such a form is partly chance, and can make similar precursors' binding differ by over 2 eV. The precursor's carbon has no sink in the model's main runs, so any that stays shuts the face, and limits the growth by assumption. A lack of deposition by the precursor alone, or a window's upper end, is therefore no sign that it's stable. In the other limit, if its carbon can also become graphite with no barrier, which may be too easy, the precursor alone first goes on depositing at 225 °C in rev-vdW-DF2. Only bare C atoms and chains become graphite, so any other fragments can jam the face, and delay that by over 100 K.", "rev-vdW-DF2": {"outcomes": {"50 to 150 °C": "no growth of IrSi", "175 °C": "no growth of IrSi, with solid C favoured", "200 to 650 °C": "unlimited growth, off the film's composition, with solid C favoured"}, "°C": [100, 150, 200, 250, 300, 350, 400], "Ir in a cycle": [0, 0, 0.17, 13, 120, 730, 3200], "Si in a cycle": [0, 0, 0.0054, 0.05, 0.31, 0.72, 0.82], "Ir from the precursor alone, with no sink for its carbon": [0, 0.0086, 0.081, 12, 120, 730, 3200], "Ir from the precursor alone, if its residues can form solids, and its carbon graphite, with no barrier": [0, 0.0086, 0.081, 12, 120, 730, 3200], "still_changing_in_the_last_cycle": "200 °C", "C left in broken ligands by its first dose": [10, 12, 12, 4.5, 0.33, 0.098, 0.043], "at_175_°C_where_the_cycles_give_no_growth": {"left_on_each_nm2": {"H*": 7.3, "Ir(CO)*": 3.4, "Cl*": 2.9, "Ir(CO)2*": 1.1}}}, "r²SCAN+rVV10": {"outcomes": {"50 to 250 °C": "no growth of IrSi", "275 to 650 °C": "unlimited growth, off the film's composition, with solid C favoured"}, "°C": [100, 150, 200, 250, 300, 350, 400], "Ir in a cycle": [0, 0, 0, 0.079, 1.4, 7.2, 29], "Si in a cycle": [0, 0, 0, 0.0089, 0.07, 0.34, 0.74], "Ir from the precursor alone, with no sink for its carbon": [0, 0, 0, 0.027, 0.55, 5.1, 29], "Ir from the precursor alone, if its residues can form solids, and its carbon graphite, with no barrier": [0, 0, 0, 0.027, 0.55, 5.1, 29], "C left in broken ligands by its first dose": [5.4, 2.5, 0.71, 0.87, 1.1, 0.28, 0.25], "at_250_°C_where_the_cycles_give_no_growth": {"left_on_each_nm2": {"H*": 8.5, "Cl*": 3.4, "Ir(CO)2*": 2.1, "Ir(CO)*": 2.1}, "most_limiting_step": "Ir(CO)* → Ir* + CO*, in the dose and purge of SiCl4. Its barrier on the bare face is 1.62 eV. Made ten times faster both ways, it raises the growth a few cycles later from 0.079 to 0.18, the most of 21 tried that pile up no residue. Over the last 20 of 200 more cycles the mean growth is 0.17 with that haste, and 0.079 without. It makes a bare adatom, which real growth may not need."}}, "optB88-vdW": {"outcomes": {"50 to 100 °C": "no growth of IrSi", "125 to 150 °C": "no growth of IrSi, with solid C favoured", "175 °C": "unlimited growth, off the film's composition, with solid C favoured", "200 to 225 °C": "growth, off the film's composition, with solid C favoured; the deposit rises steeply with a longer dose of Ir(Me-amd)(CO)2, to several layers", "250 to 525 °C": "unlimited growth, off the film's composition, with solid C favoured", "550 to 575 °C": "the equations couldn't be integrated", "600 to 650 °C": "unlimited growth, off the film's composition, with solid C favoured"}, "°C": [100, 150, 200, 250, 300, 350, 400], "Ir in a cycle": [0, 0.019, 3.7, 54, 430, 2700, 13000], "Si in a cycle": [0, 0.007, 0, 0.039, 0.23, 0.78, 1.0], "Ir from the precursor alone, with no sink for its carbon": [0, 0.1, 0.078, 1.2, 290, 2700, 13000], "Ir from the precursor alone, if its residues can form solids, and its carbon graphite, with no barrier": [0, 0.1, 0.078, 1.2, 290, 2700, 13000], "atoms a nm² in a cycle with longer doses of Ir(Me-amd)(CO)2": {"200 °C": {"times as long": [1, 10, 100], "Ir": [3.7, 31, 150]}, "225 °C": {"times as long": [1, 10, 100], "Ir": [17, 84, 670], "Si": [0.013, 0.013, 0.014]}}, "still_changing_in_the_last_cycle": "150 to 175 °C", "C left in broken ligands by its first dose": [9.2, 13, 16, 7.0, 3.9, 0.28, 0.23], "at_150_°C_where_the_cycles_give_no_growth": {"left_on_each_nm2": {"H*": 7.3, "Cl*": 3.1, "Ir(CO)*": 2.3, "Ir(CO)2*": 2.0}, "most_limiting_step": "None was confirmed. Making CO* → CO(g) ten times faster both ways raises the growth a few cycles later from 0.018 to 0.027, the most of 18 tried that pile up no residue, but that gain fades. Over the last 20 of 200 more cycles the mean growth is 0.023 with that haste, and 0.02 without. No other step was followed so long."}}, "RPBE": {"outcomes": {"50 to 225 °C": "no growth of IrSi", "250 to 525 °C": "unlimited growth, off the film's composition, with solid C favoured", "550 to 650 °C": "unlimited growth, off the film's composition"}, "°C": [100, 150, 200, 250, 300, 350, 400], "Ir in a cycle": [0, 0, 0, 4.5, 6.6, 9.8, 27], "Si in a cycle": [0, 0, 0, 0, 0, 0, 0], "Ir from the precursor alone, with no sink for its carbon": [0, 0.075, 0.31, 4.4, 4.4, 8.2, 27], "Ir from the precursor alone, if its residues can form solids, and its carbon graphite, with no barrier": [0, 0.075, 0.31, 4.4, 4.4, 8.2, 27], "C left in broken ligands by its first dose": [1.3, 5.8, 4.9, 0.054, 0, 0, 0], "at_225_°C_where_the_cycles_give_no_growth": {"left_on_each_nm2": {"Ir(CO)*": 4.8, "H*": 0.42}, "most_limiting_step": "Ir(Me-amd)(CO)* → Ir(Me-amd)* + CO*, in the dose and purge of Ir(Me-amd)(CO)2. Its barrier on the bare face is 1.25 eV. Made ten times faster both ways, it raises the growth a few cycles later from 0.026 to 7.4, the most of 16 tried that pile up no residue. Over the last 20 of 200 more cycles the mean growth is 7.3 with that haste, and 0.028 without."}}, "rev-vdW-DF2, if every adsorbate crowds every other": {"50 °C": "no growth of IrSi", "75 to 100 °C": "no growth of IrSi, with solid C favoured", "125 to 175 °C": "no growth of IrSi", "200 to 650 °C": "unlimited growth, off the film's composition, with solid C favoured"}, "rev-vdW-DF2, if a metal atom can join or leave the film with one halogen, as at a kink": {"50 to 150 °C": "no growth of IrSi", "175 °C": "no growth of IrSi, with solid C favoured", "200 to 650 °C": "unlimited growth, off the film's composition, with solid C favoured"}}, "one_simulated_cycle": {"about": "Cycle 100 of rev-vdW-DF2's simulation at 200 °C, on each nm². Only the largest amounts are given.", "doses": [{"dose": "Ir(Me-amd)(CO)2", "gases_given_off_less_taken_up": {"H2(g)": 0.77, "CO(g)": 0.33, "Ir(Me-amd)(CO)2(g)": -0.17, "HCN(g)": 0.13, "CH3CHNCH3(g)": 0.095, "CH2CNH(g)": 0.05, "CH3(g)": 0.022}, "left_after_its_purge": {"Cl*": 2.8, "Ir(CO)*": 2.5, "Ir(CO)2*": 1.7, "H*": 1.7, "CH3CNCH3*": 0.1}, "change_in_solids": {"Ir(s)": 0.13}}, {"dose": "SiCl4", "gases_given_off_less_taken_up": {"H2(g)": 0.44, "SiCl4(g)": -0.0054}, "left_after_its_purge": {"Cl*": 2.9, "Ir(CO)*": 2.4, "Ir(CO)2*": 1.7, "H*": 0.83, "CH3*": 0.08, "CH3CNCH3*": 0.054}, "change_in_solids": {}}, {"dose": "H2", "gases_given_off_less_taken_up": {"H2(g)": -1.2, "HCl(g)": 0.02, "CO(g)": 0.0051}, "left_after_its_purge": {"H*": 3.1, "Cl*": 2.8, "Ir(CO)*": 2.4, "Ir(CO)2*": 1.7, "CH3*": 0.083, "CH3CNCH3*": 0.067}, "change_in_solids": {}}]}, "simulated_window_up_to_400_°C": {"rev-vdW-DF2": "none", "r²SCAN+rVV10": "none", "optB88-vdW": "none", "RPBE": "none", "agreement": "No functional has one.", "rev-vdW-DF2, if every adsorbate crowds every other": "none", "rev-vdW-DF2, if a metal atom can join or leave the film with one halogen, as at a kink": "none"}}